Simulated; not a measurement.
{"formula": "K3Sc2RhO6", "space_group": "C2/m", "property": "refractive index and optical absorption", "method": {"name": "r²SCAN by independent particles, moved to HSE06's gap, without excitons, local fields, phonons or spin–orbit coupling", "program": "dft", "known_error": "In our tests on 54 crystals with direct gaps over 1.2 eV, it missed the refractive index measured below the gap by 3% on average, while Abbe numbers were about a quarter too high, and absorption near the edge was often only half the measured."}, "notes": ["If this gap lies between the filled and the empty d levels of Rh, excitations within that shell can absorb light far below it.", "The onsets share the error of HSE06's gap. In our tests on 13 compounds of Ru, Rh or Os without moments, to which it gave under 2.3 eV, HSE06's gap was always wider than the measured one, by 0.35 eV on average.", "Coordinates of k are in the reciprocal axes of the conventional cell.", "The remaining notes are on the crystal's structure and ground state.", "In our tests on compounds of Rh, Ir, Pd, Pt or Au with oxygen or a halogen, the gap in r²SCAN was typically 30 to 50% narrower than HSE06's, which may itself be too wide."], "structure": {"cell": {"a": 5.499, "b": 9.518, "c": 6.328, "beta": 106.77}, "sites": [["K", "2a", 0, 0, 0], ["K", "4g", 0, 0.3368, 0], ["Sc", "4h", 0, 0.1669, 0.5], ["Rh", "2d", 0, 0.5, 0.5], ["O", "4i", 0.2274, 0, 0.6795], ["O", "8j", 0.2262, 0.3338, 0.6804]], "relaxed_in": "r²SCAN", "starting_structure": "a calculated one from the Alexandria database"}, "values": {"refractive_index_at_long_wavelengths": 1.98, "electronic_permittivity": 3.91, "refractive_index_at_589_nm": 2.02, "refractive_index_at_589_nm_by_polarisation": {"perpendicular to the ab plane": 1.92, "along a": 2.07, "along b": 2.07}, "birefringence_at_long_wavelengths": 0.131, "birefringence_at_589_nm": 0.149, "abbe_number": 29, "onset_of_direct_absorption_at_1_per_μm_eV": 4.04, "onset_above_band_gap_eV": 0.11, "onset_of_direct_absorption_at_10_per_μm_eV": 4.14, "direct_absorption_at_589_nm_per_μm": 0, "efficiency_of_an_ideal_solar_cell_0.5_μm_thick_by_direct_absorption_percent": 0.0}, "ground_state": {"method": "r²SCAN", "program": "dft", "energy_above_hull_meV_per_atom": 22, "magnetic_order": "none"}, "notes_on_the_results": {"notes": ["Every transition is moved up by 1.56 eV, which makes the least direct gap 4.02 eV, as in HSE06. The band gap in HSE06 is 3.94 eV, and without phonons nothing is absorbed between the two.", "The transition across r²SCAN's least direct gap, at a point near k = (0.25, 0.61, 0.2), is forbidden or nearly so: its Kane energy 2|p|²/m is under 0.01 eV. The first transition at that point whose mean Kane energy is 1 eV or more lies 2.16 eV higher.", "Some polarisation reaches 1 per μm at 4.03 eV, and at 4.11 eV all of them do, a spread of 0.08 eV. The first polarisation lies at 4° from a and the last perpendicular to the ab plane, 87° apart.", "Up to 11 eV, the mean ε₂, smoothed by 0.1 eV, has 5 peaks, of which the lowest in energy and the most prominent are 0.98 at 4.2 eV, 5.8 at 6.4 eV, 5.2 at 7.8 eV and 5.8 at 10.6 eV."]}, "run_times": {"this_property": ["HSE06 single point with band energies (12 atoms, 63 k-points, bands at 10 k-points): 27 s on 16 vCPUs (Intel Xeon).", "r²SCAN single point with independent-particle optics (12 atoms, 100 k-points, 102 bands, k·p interpolation between the k-points): 64 s on 4 vCPUs (Intel Xeon).", "r²SCAN single point with independent-particle optics (12 atoms, 100 k-points, 1 k-point for the optics, 33 empty bands): 22 s on 4 vCPUs (Intel Xeon).", "Together these used 13 vCPU-minutes."]}}